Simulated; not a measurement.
{"formula": "C14H30N2O14", "space_group": "P-1", "property": "refractive index and optical absorption", "method": {"name": "r²SCAN+rVV10 by independent particles, moved to HSE06's gap, without excitons, local fields, phonons or spin–orbit coupling", "program": "dft", "known_error": "In our tests on three crystals of molecules or rare-gas atoms the refractive index was 6 to 9% too high, partly because their relaxed cells are denser than the measured ones."}, "notes": ["The onsets rest on HSE06's gap, which is too narrow in such crystals, and leave out excitons, which lower a real edge and so take back much of that error, or reverse it. In our two tests, that gap lay 0.3 and 0.4 eV above the measured edge of absorption.", "Coordinates of k are in the reciprocal axes of the conventional cell.", "The remaining notes are on the crystal's structure and ground state.", "In a crystal of molecules, the gap in r²SCAN+rVV10 was typically 35 to 45% narrower than by G₀W₀ in our tests."], "values": {"refractive_index_at_long_wavelengths": 1.57, "electronic_permittivity": 2.48, "refractive_index_at_589_nm": 1.59, "refractive_index_at_589_nm_by_polarisation": {"nearly perpendicular to the ab plane": 1.56, "at 5° from a": 1.59, "at 3° from b": 1.61}, "birefringence_at_long_wavelengths": 0.044, "birefringence_at_589_nm": 0.047, "abbe_number": 69, "onset_of_direct_absorption_at_1_per_μm_eV": 6.34, "onset_above_band_gap_eV": 0.11, "onset_of_direct_absorption_at_10_per_μm_eV": 7.34, "direct_absorption_at_589_nm_per_μm": 0, "efficiency_of_an_ideal_solar_cell_0.5_μm_thick_by_direct_absorption_percent": 0.0}, "structure": {"cell": {"a": 7.254, "b": 8.195, "c": 8.304, "alpha": 96.91, "beta": 106.25, "gamma": 91.15}, "sites": [["C", "2i", 0.0246, 0.4207, 0.3251], ["C", "2i", 0.0291, 0.0618, 0.676], ["C", "2i", 0.1702, 0.9664, 0.4459], ["C", "2i", 0.2358, 0.4391, 0.3316], ["C", "2i", 0.2554, 0.3669, 0.1587], ["C", "2i", 0.3706, 0.1197, 0.7098], ["C", "2i", 0.4675, 0.3546, 0.1664], ["H", "2i", 0.0326, 0.1669, 0.7708], ["H", "2i", 0.0727, 0.9539, 0.7394], ["H", "2i", 0.099, 0.8417, 0.0043], ["H", "2i", 0.1407, 0.2063, 0.5336], ["H", "2i", 0.194, 0.4519, 0.0681], ["H", "2i", 0.2328, 0.5132, 0.7811], ["H", "2i", 0.2202, 0.856, 0.5023], ["H", "2i", 0.2377, 0.1229, 0.096], ["H", "2i", 0.2678, 1.0073, 0.3783], ["H", "2i", 0.2791, 0.5708, 0.3535], ["H", "2i", 0.3099, 0.8387, -0.004], ["H", "2i", 0.3724, 0.2197, 0.8086], ["H", "2i", 0.3821, 0.4226, 0.5668], ["H", "2i", 0.4044, 0.0055, 0.7638], ["H", "2i", 0.4723, 0.1504, 0.6424], ["O", "2i", 0.0323, 0.6703, 0.5898], ["O", "2i", 0.0874, 0.4933, 0.7805], ["O", "2i", 0.1522, 0.2126, 0.1054], ["O", "2i", 0.2294, 0.8848, 0.0649], ["O", "2i", 0.3505, 0.3534, 0.4565], ["O", "2i", 0.4282, 0.5121, 0.7775], ["O", "2i", 0.4793, 0.7797, 0.8838], ["N", "2i", 0.1756, 0.0983, 0.5879]], "relaxed_in": "r²SCAN+rVV10", "starting_structure": "a measured one from the Crystallography Open Database"}, "ground_state": {"method": "r²SCAN+rVV10", "program": "dft", "energy_above_hull_meV_per_atom": 148, "magnetic_order": "none"}, "notes_on_the_results": {"notes": ["Every transition is moved up by 1.30 eV, which makes the least direct gap 6.27 eV, as in HSE06. The band gap in HSE06 is 6.23 eV, and without phonons nothing is absorbed between the two.", "The transition across r²SCAN+rVV10's least direct gap, at the zone-boundary point k = (0.5, 0.5, −0.5), is forbidden or nearly so: its Kane energy 2|p|²/m is under 0.01 eV. The first transition at that point whose mean Kane energy is 1 eV or more lies 1.73 eV higher.", "Some polarisation reaches 1 per μm at 6.30 eV, and at 6.86 eV all of them do, a spread of 0.57 eV. The first polarisation lies at 27° from a and the last at 12° from b, 86° apart.", "Up to 13 eV, the mean ε₂, smoothed by 0.1 eV, has peaks of 1.5 at 8.0 eV, 1.8 at 8.5 eV and 1.2 at 9.1 eV."]}, "run_times": {"this_property": ["HSE06 single point with band energies (60 atoms, 18 k-points, bands at 7 k-points): 27 s on 16 vCPUs (AMD EPYC).", "r²SCAN+rVV10 single point with independent-particle optics (60 atoms, 36 k-points, 217 bands, k·p interpolation between the k-points): 50 s on 16 vCPUs (AMD EPYC).", "r²SCAN+rVV10 single point with independent-particle optics (60 atoms, 36 k-points, 1 k-point for the optics, 90 empty bands): 18 s on 16 vCPUs (AMD EPYC).", "Together these used 25 vCPU-minutes."]}}